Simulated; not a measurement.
{"formula": "Tl2VF6", "space_group": "Immm", "property": "band gap and magnetic moments under pressure", "method": {"name": "r²SCAN+U (U = 1 eV on V), from cells of slightly less and more volume with the shape and atoms relaxed, at 0 K", "program": "dft", "known_error": "In our tests of r²SCAN on nine mostly stiff crystals without moments, the gap's dE/d ln V was on average 1.0 eV from the measured one and its dE/dP 7 meV per GPa, though a soft crystal's error per GPa can be many times that, and those tests say nothing of a magnet's slopes."}, "notes": ["The slopes leave out spin–orbit coupling, which can change them.", "The remaining notes are on the crystal's structure and ground state.", "In our tests on five chlorides and bromides, the gap in r²SCAN with a U was up to 1.5 eV too narrow. We have tested no fluoride, whose gap may be several eV too narrow.", "r²SCAN+U can choose the wrong magnetic order, or give one to a crystal that really has none.", "A U can give moments to a compound with one d electron that really has none, as it does the metal SrVO₃, and VO₂, whose ions really pair.", "With a U, an order of the d orbitals can distort a crystal far more than it really does."], "caution": "Some of these results are doubtful; see the notes after them.", "structure": {"cell": {"a": 5.939, "b": 5.96, "c": 8.756}, "sites": [["Tl", "4i", 0, 0, 0.2511], ["V", "2b", 0, 0.5, 0.5], ["F", "4j", 0.5, 0, 0.2139], ["F", "8n", 0.2848, 0.2217, 0]], "relaxed_in": "r²SCAN+U (U = 1 eV on V)", "starting_structure": "a calculated one from the Materials Project"}, "values": {"gap_slope_with_pressure_meV_per_GPa": -31.3, "gap_slope_with_log_volume_eV": 0.73, "least_direct_gap_slope_with_log_volume_eV": 0.45, "log_moment_slope_with_log_volume": -0.03, "hydrostatic_bulk_modulus_GPa": 23.4}, "ground_state": {"method": "r²SCAN+U", "program": "dft", "energy_above_hull_meV_per_atom": 15, "band_gap_eV": 1.3, "band_gap_with_spin_orbit_eV": 1.29, "magnetic_order": "ferromagnetic", "kind_of_order_is_decided_in_this_method": false}, "notes_on_the_results": {"notes": ["With 2% less and more volume (steps of 0.02 in ln V), and the shape and atoms relaxed, in the same magnetic order, the pressure changes by +0.49 and −0.44 GPa, which is a bulk modulus of 23.4 GPa. Each 1% of volume changes a by 0.31%, b by 0.36% and c by 0.33%.", "The r²SCAN+U gap changes by −15 meV when squeezed and by +14 meV when stretched, so dE/d ln V is 0.73 eV and dE/dP is −31.3 meV per GPa.", "The least direct gap changes by −9 meV when squeezed and by +9 meV when stretched, so its dE/d ln V is 0.45 eV and its dE/dP is −19.2 meV per GPa.", "The integral of the spin density's size, which is 0.13 μB per atom, changes by +0.07% when squeezed and by −0.06% when stretched, so d ln m/d ln V is −0.03. The net moment doesn't change.", "In this method a strain lowers the structure's energy, so it is mechanically unstable, and these results are for it with its symmetry kept.", "A slope of under 1 eV in the volume is within the method's error, so even its sign is unsure.", "The remaining notes are on the crystal's structure and ground state.", "The crystal's structure is within 0.1 Å of space group I4/mmm.", "The crystal's relaxation began in space group Fm-3m with 9 atoms in the primitive cell, and didn't keep that symmetry.", "The crystal lies 15 meV per atom above another structure of this formula, one from OQMD in space group C2/m.", "The magnetic order is undecided, since the lowest states are too close to rank with confidence.", "The gap depends on the order: in r²SCAN+U and on the same k-points, another state, with opposed spins and no net moment, has a gap that is 0.08 eV wider."]}, "run_times": {"this_property": ["r²SCAN+U relaxation in a fixed cell, 8 runs (9 atoms, 245 k-points, spin-polarised): from 6 s (1 step) to 26 s (4 steps) on 16 vCPUs (Intel Xeon), summing to 2.2 min.", "r²SCAN+U single point with band energies, 3 runs (9 atoms, 245 k-points, bands at 57 k-points, spin-polarised): 11 to 30 s each on 16 vCPUs (Intel Xeon), summing to 53 s.", "Together these used 49 vCPU-minutes."]}}